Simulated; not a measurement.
{"formula": "Ta2WMo3", "space_group": "Cmmm", "property": "electric field gradients and quadrupole couplings", "method": {"name": "r²SCAN", "program": "dft", "known_error": "In our tests on 74 crystals, 83 quadrupole couplings of various elements lay typically 10% from the measured ones, and within 25% four times in five, though small ones can be far off."}, "notes": ["Spin–orbit coupling is left out, which can move the gradients at and beside Ta and W. In our tests it moved some heavy elements' by next to nothing, and Bi's in Bi₂Se₃ by over half."], "caution": "Some of these results are doubtful; see the notes after them.", "structure": {"cell": {"a": 4.52, "b": 13.562, "c": 6.397}, "sites": [["Ta", "2a", 0, 0, 0], ["Ta", "2d", 0, 0, 0.5], ["Ta", "4i", 0, 0.3331, 0], ["W", "4j", 0, 0.3333, 0.5], ["Mo", "4l", 0, 0.5, 0.2529], ["Mo", "8n", 0, 0.1679, 0.254]], "relaxed_in": "r²SCAN", "starting_structure": "a calculated one from the Alexandria database"}, "values": {"sites": null}, "ground_state": {"method": "r²SCAN", "program": "dft", "energy_above_hull_meV_per_atom": 4, "magnetic_order": "none"}, "notes_on_the_results": {"notes": ["The gradients are for atoms at rest. Vzz is the tensor's principal value of largest size, in 10²¹ V/m², and η its asymmetry. C_Q is the size of eQVzz/h, for ⁹⁵Mo, which has spin 5/2 and Q = −22 mb (Stone, IAEA, INDC(NDS)-0833, 2021). A site's number counts its element's sites in the structure's order. None is given as a value, since a gradient at Mo didn't settle.", "The gradient at Mo1 didn't settle, since its Vzz of about +0.97 changes by 0.29 on a coarser mesh of k-points.", "At Mo2, Vzz = +0.89 towards a neighbouring Ta and η = 0.12, so ⁹⁵Mo has C_Q = 0.475 MHz and its highest NQR line at 0.142 MHz. A coarser mesh of k-points changes it by 11%.", "By Löwdin's projections, Mo2's d orbitals hold 5.37 electrons, and dxy + dx²−y² − (dxz + dyz)/2 − dz² is −0.04, with z along the axis of Vzz. These counts move charge from anions to cations, so they compare only between sites with like neighbours, and to about 0.03 electron. A positive imbalance makes Vzz more positive, but uneven p orbitals, which aren't counted, often outweigh it.", "Vzz at other sites: Ta1 +1.38 (with η = 0.87, so of unsure sign), Ta2 −2.21, Ta3 +4.14, W −2.37.", "At another element's site that isn't called unsure, a coarser mesh of k-points may change the gradient by up to a quarter, or by 0.04 × 10²¹ V/m² where it is small."]}, "run_times": {"this_property": ["r²SCAN single point with electric field gradients (12 atoms, 960 k-points): 19 s on 16 vCPUs (AMD EPYC).", "r²SCAN single point with electric field gradients (12 atoms, 432 k-points): 32 s on 4 vCPUs (AMD EPYC).", "r²SCAN single point (12 atoms, 432 k-points): 43 s on 4 vCPUs (AMD EPYC).", "Together these used 10 vCPU-minutes."]}}